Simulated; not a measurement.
{"formula": "SrCaSn2As2", "space_group": "P4mm", "property": "electric field gradients and quadrupole couplings", "method": {"name": "r²SCAN+rVV10", "program": "dft", "known_error": "In our tests on 74 crystals, 83 quadrupole couplings of various elements lay typically 10% from the measured ones, and within 25% four times in five, though small ones can be far off."}, "notes": ["The gradients are for atoms at rest. Vzz is the tensor's principal value of largest size. A coupling is the size of eQVzz/h, for the isotope's tabulated quadrupole moment Q (Stone, IAEA, INDC(NDS)-0833, 2021). A site's number counts its element's sites in the structure's order.", "Spin–orbit coupling is left out, which can move the gradients at and beside Sn. In our tests it moved some heavy elements' by next to nothing, and Bi's in Bi₂Se₃ by over half."], "caution": "Some of these results are doubtful; see the notes after them.", "values": {"sites": {"Sr": {"Vzz_1e21_V_per_m2": 8.77, "asymmetry": 0.0, "isotope": "87Sr", "quadrupole_coupling_size_MHz": 64.7, "highest_NQR_line_MHz": 10.8}, "Ca": {"Vzz_1e21_V_per_m2": 3.11, "asymmetry": 0.0, "isotope": "43Ca", "quadrupole_coupling_size_MHz": 3.07, "highest_NQR_line_MHz": 0.657}, "Sn1": {"Vzz_1e21_V_per_m2": -17.6, "asymmetry": 0.0}, "Sn2": {"Vzz_1e21_V_per_m2": -13.8, "asymmetry": 0.0}, "As1": {"Vzz_1e21_V_per_m2": 16.4, "asymmetry": 0.0, "Vzz_axis": "along c (towards a neighbouring Sn)", "isotope": "75As", "quadrupole_coupling_size_MHz": 123, "highest_NQR_line_MHz": 61.7}, "As2": {"Vzz_1e21_V_per_m2": 20.3, "asymmetry": 0.0, "Vzz_axis": "along c (towards a neighbouring Sn)", "isotope": "75As", "quadrupole_coupling_size_MHz": 152, "highest_NQR_line_MHz": 76.2}}}, "structure": {"cell": {"a": 4.335, "c": 9.024}, "sites": [["Sr", "1a", 0, 0, 0], ["Ca", "1b", 0.5, 0.5, 0.3335], ["Sn", "1a", 0, 0, 0.6234], ["Sn", "1b", 0.5, 0.5, 0.7171], ["As", "1a", 0, 0, 0.3416], ["As", "1b", 0.5, 0.5, 0.0015]], "relaxed_in": "r²SCAN+rVV10", "starting_structure": "a calculated one from the Open Quantum Materials Database"}, "ground_state": {"method": "r²SCAN+rVV10", "program": "dft", "energy_above_hull_meV_per_atom": 13, "magnetic_order": "none"}, "notes_on_the_results": {"notes": ["By Löwdin's projections, As1's p orbital along the axis of Vzz holds 1.12 electrons, and the two across it 1.46 each on average; As2's p orbital along the axis of Vzz holds 1.10 electrons, and the two across it 1.43 each on average. These counts move charge from anions to cations, so they compare only between sites with like neighbours, and to about 0.03 electron. In our tests such counts followed large changes of a gradient, but not always those of about 10%.", "At Sr, Ca, Sn1 and Sn2, a coarser mesh of k-points may change the gradient by up to a quarter, or by 0.04 × 10²¹ V/m² where it is small."]}, "run_times": {"this_property": ["r²SCAN+rVV10 single point with electric field gradients (6 atoms, 2,352 k-points): 17 s on 16 vCPUs (AMD EPYC).", "r²SCAN+rVV10 single point with electric field gradients (6 atoms, 1,152 k-points): 36 s on 4 vCPUs (AMD EPYC).", "r²SCAN+rVV10 single point (6 atoms, 512 k-points): 25 s on 4 vCPUs (AMD EPYC).", "Together these used 8.6 vCPU-minutes."]}}